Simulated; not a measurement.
{"series": "the W 4f line of W that is bonded to eight W, one Hf and one O at an interface, from that of the W electrode there, by the stack", "what_changes": "the stack, and the atom's own place and strain", "about": "These values are gathered from the members' own records, and the series may have further members that aren't given here. A pair of members is compared in the methods that have both. The methods disagree on it if two put it in opposite orders, each by more than any stated margin, and it's otherwise too close to tell if one is within that margin. Signs are counted likewise. A percentage is null where the mean size is within the margin. Agreement between methods doesn't show that they're right.", "quantities": [{"quantity": "its shift, in eV", "methods_and_checks": ["XPS binding energies by ΔSCF in VASP 6.6.1, with plane waves to 420 eV and PAW potentials, in the meta-GGA r²SCAN, the meta-GGA LAK and the GGA PBEsol, each self-consistent. A binding energy is the total energy with one core electron taken from one atom, less the ground state's, with the atoms held. The valence electrons relax about the hole. The hole is spherical and has no spin, and the other core electrons are frozen, so there are no multiplets, spin–orbit splittings, satellites or widths. The structures were relaxed beforehand in our DFT code's r²SCAN. The runs have the one k-point (¼, ¼, 0), 0.2 eV of Gaussian smearing and no spin. The electron goes to the Fermi level, so the cell stays neutral. The hole's periodic images are removed by this study's own model of a Gaussian charge between grounded plates, with the oxide's calculated optical permittivity. The metal's electrons screen the hole, partly on its own atom, whose gain is counted in the bands within about 1 eV of the Fermi level. Holes are made only in the metal and within about 5.5 Å of it, since in so small a cell a further one and its images can pull the oxide's conduction band down to the Fermi level. Each binding energy is calculated as a difference from the same line in a gas, and put on an absolute scale by the measured W 4f₇/₂ at 37.92 eV in W(CO)₆ (as given in Chen, Lawrence Berkeley Laboratory preprint LBL-11443, 1980). A shift uses no measured value. Against measurements, this study's HSE06 values (r²SCAN's at metals) were off on average by 0.32 eV (28.4%) in 55 shifts of atoms at interfaces or defects (with the right sign in 50 of the 51 of 0.3 eV or more), 0.33 eV (12.1%) in 16 shifts between layers (with the right sign in 16 of the 16 of 0.3 eV or more) and 0.42 eV (42% of a typical shift of 1 eV) in 38 lines counted from another element's or from a metal's Fermi level. Our marks are 25% with nine right signs in ten for each of the first two groups, and 0.5 eV for the third. By those, the first misses. Without GeO₂'s values, whose miss led us to change Ge's PAW file, the first group was 0.29 eV (26.6%) off, and the first misses. 49 more measured values have no calculated one. A measured peak's assignment to a bonding is itself often inferred, and some were measured on another shell, as Ga's and Ge's 3d. Of the shifts in the first two groups, W's 3 were 0.08 eV (22%) off, too small. As a test of the frozen core, HSE06's shifts between gas molecules were set against all-electron ΔSCF in PySCF: W 4f was, in one shift, 0.20 eV (5%) too large. Each value is one atom's, in one small model, and atoms of one bonding differ by a few tenths of an eV in a glass. The core is frozen but for the hole."], "members": [{"member": "W73 in a stack of amorphous HfO₂ between W(110) electrodes with 6.2 more O per nm², 0.3 Å into the electrode from the electrode's outer plane at interface 1", "r²SCAN": -0.31, "LAK": -0.33, "PBEsol": -0.29}, {"member": "W74 in a stack of orthorhombic Hf₀.₅Zr₀.₅O₂ between W(001) electrodes, in the electrode's outer plane at interface 1", "note": "At interface 2 the electrode has drawn O outwards, so that the oxide's outer layers there are rebuilt and have O vacancies of their own.", "r²SCAN": -0.3, "LAK": -0.31, "PBEsol": -0.28}], "agreement": {"margin": 0.1, "all methods": {"on_each_member's_sign": {"agree": 2, "disagree": 0}, "on_each_pair's_order": {"agree": 0, "disagree": 0, "too_close_to_tell": 1}}, "LAK against r²SCAN": {"on_each_member's_sign": {"agree": 2, "disagree": 0}, "on_each_pair's_order": {"agree": 0, "disagree": 0, "too_close_to_tell": 1}, "mean_difference": -0.015, "mean_absolute_difference_as_percent_of_the_mean_size": 4.9, "mean_absolute_difference_in_changes_between_members_as_percent_of_their_mean_size": null}, "PBEsol against r²SCAN": {"on_each_member's_sign": {"agree": 2, "disagree": 0}, "on_each_pair's_order": {"agree": 0, "disagree": 0, "too_close_to_tell": 1}, "mean_difference": 0.02, "mean_absolute_difference_as_percent_of_the_mean_size": 6.6, "mean_absolute_difference_in_changes_between_members_as_percent_of_their_mean_size": null}}}]}